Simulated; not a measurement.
{"formula": "Y2RuIrAl", "space_group": "Imm2", "property": "Mössbauer parameters", "of": {"nucleus": "193Ir"}, "method": {"name": "r²SCAN", "program": "dft", "known_error": "These runs use's own PAW data, which differ from the ground state's."}, "notes": ["Spin–orbit coupling is left out, which can move the gradients at and beside Ir. In our tests it moved some heavy elements' by next to nothing, and Bi's in Bi₂Se₃ by over half."], "values": {"sites": {"Ir": {"isomer_shift_mm_per_s": 1.69, "quadrupole_splitting_mm_per_s": -6.56, "Vzz_1e21_V_per_m2": -41.2, "asymmetry": 0.45, "Vzz_axis": "along c (towards a neighbouring Ru)"}}}, "structure": {"cell": {"a": 4.007, "b": 8.531, "c": 5.866}, "sites": [["Y", "4d", 0, 0.2985, 0], ["Ru", "2a", 0, 0, 0.2663], ["Ir", "2a", 0, 0, 0.7384], ["Al", "2b", 0, 0.5, 0.5048]], "relaxed_in": "r²SCAN", "starting_structure": "a calculated one from the Open Quantum Materials Database"}, "ground_state": {"method": "r²SCAN", "program": "dft", "energy_above_hull_meV_per_atom": 0, "magnetic_order": "none"}, "notes_on_the_results": {"notes": ["The parameters are for atoms at rest. Velocities are for the γ ray of 73 keV. The splitting has the sign of eQVzz, for the ground level's tabulated quadrupole moment Q of +751 mb (Stone, IAEA, INDC(NDS)-0833, 2021).", "By Löwdin's projections in the DFT code, Ir's d orbitals hold 8.18 electrons, and dxy + dx²−y² − (dxz + dyz)/2 − dz² is +0.09, with z along the axis of Vzz. These counts move charge from anions to cations, so they compare only between sites with like neighbours, and to about 0.03 electron. A positive imbalance makes Vzz more positive, but uneven p orbitals, which aren't counted, often outweigh it.", "The isomer shift is against Ir metal, from the density at the nucleus by a straight line that is fitted to the measured shifts of 7 sites. So few sites make the known error itself unsure, and five of them are complex ions, which we calculated in salts of our own choice."]}, "run_times": {"this_property": ["r²SCAN single point with electric field gradients (5 atoms, 4,000 k-points): 3.7 min on 4 vCPUs (Intel Xeon).", "r²SCAN single point with electric field gradients on a coarser k-mesh as a check (5 atoms, 1,944 k-points): 2.0 min on 4 vCPUs (Intel Xeon).", "r²SCAN single point (5 atoms, 864 k-points): 25 s on 4 vCPUs (AMD EPYC).", "Together these used 24 vCPU-minutes."]}}